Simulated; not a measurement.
{"formula": "Y4Ru3In", "space_group": "P4/mmm", "property": "Mössbauer parameters", "of": {"nucleus": "99Ru"}, "method": {"name": "r²SCAN", "program": "dft", "known_error": "In our tests its isomer shifts missed 11 measured ones by 0.06 mm/s on average, of a range of 1.9."}, "notes": ["The parameters are for atoms at rest. Velocities are for the γ ray of 89.4 keV. The coupling is eQVzz, for the excited level's tabulated quadrupole moment Q of +231 mb (Stone, IAEA, INDC(NDS)-0833, 2021). A site's number counts its element's sites in the structure's order.", "The isomer shift is against Ru metal, from the density at the nucleus by a straight line that is fitted to the measured shifts of 11 sites. Four of those are complex ions, which we calculated in salts of our own choice. We haven't compared this nucleus's calculated couplings with measured ones.", "Spin–orbit coupling is left out, which can move the gradients at and beside In. In our tests it moved some heavy elements' by next to nothing, and Bi's in Bi₂Se₃ by over half."], "values": {"sites": {"Ru1": {"isomer_shift_mm_per_s": -0.19, "quadrupole_coupling_mm_per_s": -0.09, "Vzz_1e21_V_per_m2": -1.19, "asymmetry": 0, "Vzz_axis": "along c"}, "Ru2": {"isomer_shift_mm_per_s": -0.22, "quadrupole_coupling_mm_per_s": -0.28, "Vzz_1e21_V_per_m2": -3.57, "asymmetry": 0, "Vzz_axis": "along c"}, "Ru3": {"isomer_shift_mm_per_s": -0.09, "quadrupole_coupling_mm_per_s": 0.28, "Vzz_1e21_V_per_m2": 3.55, "asymmetry": 0, "Vzz_axis": "along c"}}, "mean_isomer_shift_mm_per_s": -0.17}, "structure": {"cell": {"a": 4.88, "c": 7.117}, "sites": [["Y", "4i", 0, 0.5, 0.2329], ["Ru", "1a", 0, 0, 0], ["Ru", "1b", 0, 0, 0.5], ["Ru", "1c", 0.5, 0.5, 0], ["In", "1d", 0.5, 0.5, 0.5]], "relaxed_in": "r²SCAN", "starting_structure": "a calculated one from the Alexandria database"}, "ground_state": {"method": "r²SCAN", "program": "dft", "energy_above_hull_meV_per_atom": 55, "magnetic_order": "none"}, "notes_on_the_results": {"notes": ["At Ru1, a coarser mesh of k-points changes the quadrupole coupling by 0.01 mm/s.", "By Löwdin's projections, Ru1's d orbitals hold 7.54 electrons, and dxy + dx²−y² − (dxz + dyz)/2 − dz² is −0.04, with z along the axis of Vzz; Ru2's d orbitals hold 7.53 electrons, and dxy + dx²−y² − (dxz + dyz)/2 − dz² is −0.01, with z along the axis of Vzz; Ru3's d orbitals hold 7.53 electrons, and dxy + dx²−y² − (dxz + dyz)/2 − dz² is +0.03, with z along the axis of Vzz. These counts move charge from anions to cations, so they compare only between sites with like neighbours, and to about 0.03 electron. A positive imbalance makes Vzz more positive, but uneven p orbitals, which aren't counted, often outweigh it."]}, "run_times": {"this_property": ["r²SCAN single point with electric field gradients (8 atoms, 2,304 k-points): 16 s on 16 vCPUs (AMD EPYC).", "r²SCAN single point with electric field gradients (8 atoms, 1,134 k-points): 29 s on 4 vCPUs (AMD EPYC).", "r²SCAN single point (8 atoms, 490 k-points): 19 s on 4 vCPUs (AMD EPYC).", "Together these used 7.5 vCPU-minutes."]}}